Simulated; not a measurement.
{"defect": "Ge in place of Si", "place": "1.6 Å into the amorphous SiO₂ from interface 2, Si(001) under SiO₂", "stack": "SiO₂ on Si(001) (model 3)", "series": ["an impurity on one Si site of amorphous SiO₂ (at atom Si120) in a stack of SiO₂ on Si(001) (model 3), by its element"], "model": "The clean cell has 208 atoms and is 10.9 × 10.9 Å in the plane. It repeats 18 Å of Si and 12 Å of amorphous SiO₂, with no vacuum. In the plane the Si has r²SCAN's lattice constant (a = 5.444 Å). The film is one small, fully bonded network of about 2.2 g/cm³, which stands in for the glass. The channel's atoms with one, two and three bonds to O number 2, 5 and 2 at interface 1, and 2, 5 and 0 at interface 2. The cell is one of 48 networks that were annealed by switching bonds under a model of springs, with six H atoms on chosen sorts of site. The learned potential PET-MAD relaxed the lowest, and r²SCAN chose among eight for a low energy, a clean gap, a small field in the channel and a usual density. The cell was aged until 47 anneals and pushes with PET-MAD proposed nothing that r²SCAN put 0.01 eV lower. r²SCAN then relaxed its atoms and its period. A real interface has many local structures, and this is only one. The disorder of so small a cell leaves a built-in field of about 0.5 V/nm in the film, in HSE06, which shifts its levels with depth.", "method": "Plane-wave PAW DFT in our DFT code, with waves that fade out about a cutoff of 510 eV and end at 561, the one k-point (¼, ¼, ¼) and 0.01 eV of Gaussian smearing. The meta-GGA r²SCAN and the screened hybrid HSE06 each relaxed all the atoms, at a fixed lattice. The learned potential PET-MAD, which knows no charge, relaxed 46 starts near this site and proposed 11 forms. Rough neutral single points, and then the relaxed states' orbitals, suggested which charges could be stable with the Fermi level between about -1.6 and 2.7 eV on HSE06's scale below. No charge past ±4 was tried, nor past ±2 in a cell that differs from the clean one only by an O atom or an added H. r²SCAN relaxed the likeliest forms, and some that were built by rule, with the charge 0, −1 or −2. In each charge that it held, it also relaxed any new form among the lowest two that another learned potential found from those forms and 32 or more distortions. That search had two rounds, whose starts and forms are counted together, repeats included. The second had more and other distortions, and handed up to twice as many forms to r²SCAN. HSE06 relaxed the lowest of them and further starts, with the charge 0 or −1. Each charge's lowest state was then solved again, in every functional, with a free spin and a search for lower electronic states. A charge counts only if it stays at the defect. Its periodic images are removed by this study's own solution of Komsa and Pasquarello's model, with a Gaussian charge and a fitted dipole between layers of calculated permittivity, lined up at the far atoms. As a check, HSE06 relaxed each state again in a cell of twice the area, without that search. A layer's band edges are calculated apart, in the same functional on a k-mesh, and lined up by the potential at its inner atoms. They are the bulk material's, and lack a thin layer's confinement, though a monolayer's are those of the lone sheet. A crystal's have r²SCAN's shift from spin–orbit coupling, which nothing else has, and a glass's lie in the tails of its bands. No energy has vibrations or temperature.", "known_errors": "Against 10 measured levels of dangling bonds at Si and SiC under SiO₂, HSE06 was 0.58 eV off on average (28% of the gap). That failed our check, as it did no better between like cases than predicting no change. On Si its +1/0 levels were on average 0.31 eV too low (28%), and its 0/−1 levels 0.13 eV too high (12%). On SiC those of a C adatom over a second-layer C, which may not be the measured centre, were 2.01 eV too high (62%). Against 46 measured levels of main-group defects in bulk crystals, placed in the middle of such stacks' channels, HSE06 gave a value for 43, and was 0.13 eV off on average (7% of the gap). That missed our marks, but beat predicting no change between like cases. Against 24 measured levels of transition metals placed likewise, HSE06 was 0.18 eV off on average (13% of the gap). That passed our check. Against 9 measured levels in insulators, which are less surely assigned, HSE06 gave a value for 7, and was 0.54 eV off on average (8% of the insulator's calculated gap), mostly too low. That missed our marks, but beat predicting no change between like cases. Against 36 measured valence offsets at insulators, HSE06 was 0.73 eV off on average (36% of their size), mostly too low. That missed our marks, but beat predicting no change between like cases. HSE06's isotropic hyperfine couplings were a median of 22% from 9 measured ones. That missed our marks, but beat predicting no change between like cases. This stack's HSE06 barrier for holes from Si into amorphous SiO₂, as a mean over its interfaces, is 0.69 eV (15%) under the median of 4 laboratories' measurements. This stack's HSE06 barrier for electrons from the valence edge of Si into amorphous SiO₂, as a mean over its interfaces, is 0.55 eV (13%) under the median of 2 laboratories' measurements. A 4×4 k-mesh moved r²SCAN's formation energies of seven defects by up to 0.03 eV (about 1%) in a stack on Si that is 12 Å wide, and a Si vacancy's by 0.18 eV (about 5%) in one of 11 Å. The search for forms had one round unless the method says two, and it can miss a lower one, above all in a glass. After one round, a harder search put some charge over 0.1 eV lower in r²SCAN in 18 of 70 random defects, by 0.55 eV on average (19% of those formation energies) and up to 1.3. After two, a third round did so in 8 of 50 others, by 0.47 eV on average (23% of those formation energies) and up to 1.0. A state with fewer than two unpaired electrons had our DFT code's light search for lower electronic states, and its standard one lowered none of 180 such states. In 139 defects, VASP's r²SCAN levels on the same structures differed by 0.02 eV on average (0.8% of the first layer's HSE06 gap).", "notes": ["None of the other charges that were tried gave HSE06 a deep level in that range. This cell can't show a shallow level.", "The defect may have further levels in its own layer's wider gap, since a charge whose orbital lies in the bands of Si can't be kept on it here."], "conventions": "Edges, levels and orbitals count from each functional's own valence edge of Si, where that layer comes nearest to the defect. A formation energy has the Fermi level there, and exchanges atoms with Ge and Si. A solid element has its r²SCAN structure, a dense k-mesh, and no spin unless it's Cr, Mn, Fe, Co or Ni. Atoms keep their numbers in the clean stack. The near atoms' places count from the defect's centre, with z across the layers. Each is at its periodic image nearest that, so a bond may cross the cell's edge. An IAO charge is an atom's charge in our DFT code's intrinsic atomic orbitals.", "the_site_in_the_clean_stack_in_HSE06": {"atoms": [{"atom": "Si120", "bonds_angstrom": ["O 1.610", "O 1.619", "O 1.620", "O 1.626"], "bond_angles_degrees": [105.9, 108.1, 110.3, 110.3, 111.0, 111.3], "iao_charge": 1.83}]}, "band_edges_eV": {"HSE06": {"Si": {"valence": 0.0, "conduction": 1.13}, "amorphous SiO₂": {"valence": -4.05, "conduction": 3.42}}, "HISS": {"Si": {"valence": 0.0, "conduction": 1.41}, "amorphous SiO₂": {"valence": -4.55, "conduction": 4.0}}, "TASK": {"Si": {"valence": 0.0, "conduction": 1.0}, "amorphous SiO₂": {"valence": -3.81, "conduction": 4.68}}, "r²SCAN": {"Si": {"valence": 0.0, "conduction": 0.76}, "amorphous SiO₂": {"valence": -3.45, "conduction": 2.91}}, "G₀W₀ from HSE06, in the bulk crystal, on HSE06's scale, with no like correction to the defect's levels": {"known_error": "G₀W₀'s edges aren't shown to be better than the hybrids'. It has no vertex terms or vibrations, its gap of Si is 1.41 eV, or 26% over the 1.12 measured at room temperature, and a start from r²SCAN made seven crystals' gaps 6 to 15% narrower.", "Si": {"valence": -0.55, "conduction": 0.86}}}, "lowest held charges as the Fermi level rises through the gap of Si": {"HSE06": ["0"], "HISS": ["0"], "TASK": ["0"], "r²SCAN": ["0"]}, "charge_states": [{"charge": "0", "formation_energy_eV": {"HSE06": 3.72, "HISS": 3.9, "r²SCAN": 3.83}, "in_HSE06": {"net_spin_moment_mu_B": 0, "atoms": [{"atom": "Ge209", "bonds_angstrom": {"O155": 1.717, "O170": 1.73, "O161": 1.731, "O202": 1.74}, "bond_angles_degrees": [105.6, 107.7, 108.0, 110.4, 112.2, 112.9], "iao_charge": 1.71}], "new_bonds_angstrom": {"O155–Ge209": 1.72, "O161–Ge209": 1.73, "O170–Ge209": 1.73, "O202–Ge209": 1.74}, "largest_move_of_a_host_atom_angstrom": {"within 5 Å": 0.19, "beyond": 0.08}, "included_correction_for_periodic_images_eV": 0.0, "near_atoms_angstrom": {"Ge209": [0.0, 0.0, 0.0], "O155": [1.13, 0.74, 1.06], "O170": [0.87, -1.05, -1.06], "O161": [-1.18, -0.96, 0.83], "O202": [-0.77, 1.31, -0.85], "Si133": [-1.6, 2.64, -0.47], "Si140": [0.75, -1.6, -2.58], "Si4": [-1.72, -1.65, 2.21], "Si5": [1.65, 1.53, 2.38], "O187": [-1.68, 2.87, 1.13], "O143": [-0.72, -2.29, -2.76], "O163": [1.04, -0.33, -3.55], "O178": [-3.08, 2.43, -1.08], "O185": [3.8, -1.35, 0.76], "O151": [-2.92, -2.71, -1.44], "H110": [1.58, -3.82, 0.93], "O184": [2.71, 2.68, 1.87]}}, "change of HSE06's formation energy in a cell of twice the area, eV": 0.0, "higher_forms_without_the_electronic_search": {"HSE06": [{"eV_higher": 0.27, "net_spin_moment_mu_B": 0, "new_bonds_angstrom": {"Si4–Ge209": 2.56, "Si15–O161": 1.65, "O155–Ge209": 1.78, "O170–Ge209": 1.78, "O202–Ge209": 1.78}, "broken_bonds_angstrom": {"Si4–Si15": 3.12}}], "r²SCAN": [{"eV_higher": 0.16, "net_spin_moment_mu_B": 0, "new_bonds_angstrom": {"Si4–Ge209": 2.57, "Si15–O161": 1.65, "O155–Ge209": 1.79, "O170–Ge209": 1.78, "O202–Ge209": 1.79}, "broken_bonds_angstrom": {"Si4–Si15": 3.12}}, {"eV_higher": 0.23, "net_spin_moment_mu_B": 0, "new_bonds_angstrom": {"Si4–Ge209": 2.54, "Si10–O161": 1.65, "O155–Ge209": 1.78, "O170–Ge209": 1.77, "O202–Ge209": 1.79}, "broken_bonds_angstrom": {"Si4–Si10": 3.12}}, {"eV_higher": 0.36, "net_spin_moment_mu_B": 0, "new_bonds_angstrom": {"Si5–O202": 1.67, "Si14–O155": 1.69, "O161–Ge209": 1.83, "O170–Ge209": 1.78}, "broken_bonds_angstrom": {"Si5–Si14": 3.11}}]}}], "to_add_to_HSE06's_formation_energies_eV": {"with Si from amorphous SiO₂ that is in equilibrium with the element O": -8.58}, "charges_tried_and_not_held": {"HSE06": {"−1": "an electron lay in the stack's own empty states, wholly or in part"}, "r²SCAN": {"−1": "an electron lay in the stack's own empty states, wholly or in part", "−2": "an electron lay in the stack's own empty states, wholly or in part"}}, "agreement_of_the_functionals": {"formation_energies_of_one_sign": "1 of 1"}, "run_times": ["r²SCAN relaxation in our DFT code (208 atoms): 37 s on 16 vCPUs (AMD EPYC).", "search of the defect's forms with the learned potential PET-MAD, 2 runs (208 atoms): 194 to 274 s each on 16 vCPUs (AMD EPYC, Intel Xeon).", "r²SCAN single point with a search for lower states in our DFT code (208 atoms): 67 s on 16 vCPUs (AMD EPYC).", "r²SCAN rough single points on the proposed forms in our DFT code, 4 runs (208 atoms): 32 to 184 s each on 16 vCPUs (AMD EPYC 9755, Intel Xeon).", "r²SCAN relaxation in our DFT code, 10 runs (208 atoms): 9 to 17 s each on one H100.", "relaxations with a learned potential, and not DFT, 2 runs (208 atoms): 7 to 13 s each on one shared H100.", "r²SCAN single point with a search for lower states in our DFT code (208 atoms): 11 s on one H100.", "HSE06 relaxation in our DFT code, 2 runs (208 to 416 atoms): 17 to 32 s each on one H200.", "HSE06 single point with a search for lower states in our DFT code (208 atoms): 27 s on one H200.", "HSE06 relaxation in our DFT code, 4 runs (208 to 416 atoms): 14 to 28 s each on one H100.", "HSE06 single point with a search for lower states in our DFT code (208 atoms): 27 s on one H100.", "HISS single point with a search for lower states in our DFT code (208 atoms): 41 s on one H100.", "HISS single point with a search for lower states in our DFT code (208 atoms): 50 s on one H200.", "TASK single point with a search for lower states in our DFT code (208 atoms): 10 s on one H100.", "TASK single point with a search for lower states in our DFT code (208 atoms): 72 s on 16 vCPUs (AMD EPYC)."]}